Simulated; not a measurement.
{"formula": "In2USe3", "space_group": "C2/m", "property": "magnetic ground state among collinear orders", "method": {"name": "r²SCAN+rVV10", "program": "dft", "known_error": "On compounds of Ce, Yb and the actinides in our tests, it told rightly whether a magnet has a net moment or is an antiferromagnet in 29 of 41, and gave moments to 30 of 43 that have no magnetic order. Its competing phases and elements may have used any of our builds. Put on one zero, their energies agreed within 0.13 meV per atom in nine of ten, but about one magnetic run in fifty ended in another state."}, "notes": ["The moments are spins alone, and a site's is that within a sphere whose radius is about 0.4 of its atom's shortest bond.", "A label such as Se1 counts that element's sites, in the structure's order.", "The values with spin–orbit coupling rest on a further run, with no atom moved and the spins started along c. All the others leave it out. A small change in an actinide's spin doesn't show that the coupling matters little.", "The polarisation is averaged over about 0.1 eV.", "A partly filled 5f shell has several states in r²SCAN, and a calculation can end in one that is up to 0.1 eV per atom above the lowest, with another gap and another ranking of the magnetic orders. In our tests, r²SCAN's volumes for metals with moments on uranium ran from 4% too small to 7% too large.", "The moments on uranium are the spins alone, without the orbital moment, which opposes the spin and is usually as large or larger. The real moments on uranium, and their order, may be quite different, and in many such metals they vanish.", "r²SCAN+rVV10 can give a metal moments that are too large, or that the real one lacks, and can choose the wrong order."], "caution": "Some of these results are doubtful; see the notes after them.", "structure": {"cell": {"a": 7.519, "b": 12.339, "c": 7.829, "beta": 106.27}, "sites": [["In", "2a", 0, 0, 0], ["In", "2d", 0, 0.5, 0.5], ["In", "4g", 0, 0.3492, 0], ["U", "4h", 0, 0.1721, 0.5], ["Se", "4i", 0.2006, 0, 0.7007], ["Se", "8j", 0.2361, 0.1854, 0.271]], "relaxed_in": "r²SCAN+rVV10", "starting_structure": "a calculated one from the Alexandria database"}, "values": {"magnetic_order": "ferromagnetic", "kind_of_order_is_decided_in_this_method": false, "net_moment_μB_per_formula_unit": 2.03, "magnetisation_T": 0.14, "site_moments_μB": {"U": 2.07, "Se1": -0.09, "Se2": -0.08}, "spin_polarisation_at_fermi_level_percent": 66, "with_spin_orbit": {"sizes_of_spin_moments_μB": {"U": 1.91}, "net_spin_moment_μB_per_formula_unit": 1.9}, "without_it_on_the_same_k_points": {"sizes_of_spin_moments_μB": {"U": 2.07}, "net_spin_moment_μB_per_formula_unit": 2.03}, "list_of_orders": [{"order": "spins opposed in half of the U–U pairs at 4.22 Å, none at 4.25 Å and none at 7.83 Å", "energy_meV_per_magnetic_atom": -7.3}, {"order": "spins opposed in half of the U–U pairs at 4.22 Å, none at 4.25 Å and all at 7.83 Å", "energy_meV_per_magnetic_atom": -6.1}, {"order": "spins opposed in none of the U–U pairs at 4.22 Å, none at 4.25 Å and all at 7.83 Å", "energy_meV_per_magnetic_atom": -3.7}, {"order": "spins opposed in none of the U–U pairs at 4.22 Å, all at 4.25 Å and none at 7.83 Å", "energy_meV_per_magnetic_atom": -3.6}, {"order": "parallel spins", "energy_meV_per_magnetic_atom": 0}, {"order": "spins opposed in all of the U–U pairs at 4.22 Å, all at 4.25 Å and none at 7.83 Å", "energy_meV_per_magnetic_atom": 39}]}, "ground_state": {"method": "r²SCAN+rVV10", "program": "dft", "energy_above_hull_meV_per_atom": 110}, "notes_on_the_results": {"notes": ["By their coarse meshes of k-points, the list's energies can be several meV off.", "The magnetic order is undecided, since the states that were compared may fill their orbitals differently. The values are for the one that ends lowest.", "This is the lowest state found from 14 collinear starts. The list's distances and energies, per U, are from rougher runs with fewer k-points, on the structure relaxed from parallel spins. With the two compared states relaxed and with the full k-points, the best other state lies 20 meV per U higher. The list leaves out further states, from −2.7 up.", "The list has an opposed order 7.3 meV per U below parallel spins, and no final run has, so they probably reached different fillings of the orbitals. So the order is in doubt, and the final runs' difference needn't be a coupling of the spins.", "It isn't a half-metal: the minority spin has a gap of 1.03 eV, but the Fermi level lies 0.13 eV below it. DFT can miss strong correlation in the 5f bands of uranium, so the real states at the Fermi level may be quite different."]}}